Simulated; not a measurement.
{"formula": "HfRuRhGa", "space_group": "F-43m", "property": "plasma frequency and Fermi velocity", "method": {"name": "r²SCAN", "program": "The DFT code and BoltzTraP2 26.3.1", "known_error": "In our tests on 28 metals, its plasma frequencies missed the measured ones by 13% in the median and were mostly too high, most of all in the magnets Fe and FeSn, at 1.7 and 2.6 times the measured."}, "notes": ["BoltzTraP2 interpolated the bands from 286 irreducible k-points. The sums over the Fermi surface are at 300 K, without spin–orbit coupling. The plasma frequency is Drude's, unscreened. All electrons are taken to have one mean free path λ, which isn't calculated. Correlations that make electrons heavier are left out."], "structure": {"cell": {"a": 6.233}, "sites": [["Hf", "4a", 0, 0, 0], ["Ru", "4c", 0.25, 0.25, 0.25], ["Rh", "4d", 0.75, 0.75, 0.75], ["Ga", "4b", 0.5, 0.5, 0.5]], "relaxed_in": "r²SCAN", "starting_structure": "a calculated one from the Open Quantum Materials Database"}, "values": {"plasma_frequency_eV": 1.81, "rms_fermi_velocity_1e5_m_per_s": 4.81, "resistivity_times_mean_free_path_1e-16_ohm_m2": 78.5}, "ground_state": {"method": "r²SCAN", "program": "dft", "energy_above_hull_meV_per_atom": 0, "magnetic_order": "none"}, "notes_on_the_results": {"notes": ["On their own k-mesh, these sums have 0.082 states per eV and atom at the Fermi level."]}, "run_times": {"this_property": ["r²SCAN single point with band energies, 5 runs (4 atoms, 9×9×9 k-mesh): from 8 s (bands at 56 k-points) to 14 s (bands at 320 k-points) on 4 vCPUs (AMD EPYC), summing to 54 s.", "BoltzTraP2, band interpolation and Boltzmann transport, 3 runs (4 atoms, 5 bands): from 7 s (56 irreducible k-points) to 11 s (286 irreducible k-points) on 4 vCPUs (AMD EPYC), summing to 25 s.", "Together these used 5.3 vCPU-minutes."]}}